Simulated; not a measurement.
{"formula": "AgCrTiS4", "space_group": "I2_12_12_1", "property": "phonon spectrum", "method": {"name": "harmonic phonons by finite displacements in r²SCAN", "program": "The DFT code for the forces and phonopy 4.13 for the interpolation, with our own scripts for the force constants and sums", "known_error": "In our tests of r²SCAN on magnetic insulators, mostly with a U, the highest optical frequency at Γ, without any longitudinal shift, was typically 1% from the measured one and at worst 35% (17 crystals), and the entropy, which lacks the spins' part, up to 22% too low (4)."}, "notes": ["The force constants are from frozen waves at 5 distinct wavevectors, on a superlattice that is at least 14 Å across.", "The k-mesh stands for a supercell 43 Å across, and not the 48 or more that we aim at in a metal, to keep within our limits on one calculation's memory and time. The softest waves were calculated again with more k-points.", "The sums over the modes are given whether or not the crystal survives to each temperature, and leave out anharmonicity, thermal expansion and the spins' part.", "An instability between the calculated wavevectors could be missed, as could a weak one to a uniform strain.", "The Debye temperature is that of a Debye spectrum with the same mean frequency, and can lie far from the usual one, which rests on the sound waves.", "Wavevectors q are in the reciprocal axes of the conventional cell.", "The remaining notes are on the crystal's structure and ground state.", "r²SCAN can choose the wrong magnetic order, or give one to a crystal that really has none."], "caution": "Some of these results are doubtful; see the notes after them.", "structure": {"cell": {"a": 7.219, "b": 7.321, "c": 10.19}, "sites": [["Ag", "4c", 0, 0.25, 0.1274], ["Cr", "4a", 0.4984, 0, 0.25], ["Ti", "4b", 0.25, 0.7665, 0], ["S", "8d", 0.0031, 0.4764, 0.5114], ["S", "8d", 0.2201, 0.2516, 0.7376]], "relaxed_in": "r²SCAN", "starting_structure": "a calculated one from the Materials Project"}, "values": {"has_imaginary_modes": false, "highest_frequency_cm-1": 394, "optical_frequencies_at_gamma_cm-1": [38, 73, 74, 82, 88, 88, 92, 92, 112, 131, 132, 141, 188, 196, 197, 222, 231, 232, 237, 238, 245, 253, 254, 259, 268, 272, 273, 273, 278, 285, 285, 329, 334, 342, 362, 362, 363, 384, 391], "frequencies_at_zone_boundary_cm-1": {"q = (0, 1/2, 1/2)": [36, 44, 52, 72, 72, 77, 82, 89, 92, 102, 133, 138, 153, 155, 158, 166, 181, 184, 195, 233, 234, 243, 245, 251, 253, 254, 255, 259, 267, 272, 295, 301, 307, 311, 339, 343, 343, 348, 350, 371, 374, 394], "q = (0, 0, 1)": [38, 53, 62, 63, 76, 79, 82, 89, 104, 127, 139, 146, 151, 151, 152, 167, 176, 199, 218, 229, 235, 244, 245, 249, 251, 254, 258, 274, 278, 278, 290, 306, 312, 314, 333, 335, 348, 355, 360, 360, 369, 380], "q = (1/2, 0, 1/2)": [46, 50, 60, 66, 74, 86, 87, 97, 105, 133, 135, 137, 150, 155, 163, 173, 175, 222, 229, 232, 234, 240, 244, 245, 251, 258, 261, 263, 274, 281, 283, 293, 300, 312, 329, 338, 343, 353, 353, 369, 382, 388], "q = (1/2, 1/2, 0)": [58, 58, 66, 68, 82, 84, 101, 102, 119, 129, 140, 142, 154, 156, 158, 161, 177, 178, 226, 231, 240, 244, 247, 248, 260, 261, 262, 263, 265, 267, 294, 296, 305, 313, 337, 339, 350, 353, 359, 362, 371, 374]}, "dispersion_cm-1": {"(ζ, 0, 0)": {"ζ = 0": [0, 0, 0, 38, 73, 74, 82, 88, 88, 92, 92, 112, 131, 132, 141, 188, 196, 197, 222, 231, 232, 237, 238, 245, 253, 254, 259, 268, 272, 273, 273, 278, 285, 285, 329, 334, 342, 362, 363, 363, 384, 391], "ζ = 1/2*": [41, 54, 59, 70, 76, 87, 89, 104, 110, 121, 129, 133, 139, 160, 161, 172, 184, 223, 224, 226, 233, 241, 244, 248, 253, 259, 262, 263, 273, 279, 281, 292, 304, 306, 335, 336, 338, 349, 363, 366, 380, 381], "ζ = 1": [38, 53, 62, 63, 76, 79, 82, 89, 104, 127, 139, 146, 151, 151, 152, 167, 176, 199, 218, 229, 235, 244, 245, 249, 251, 254, 258, 274, 278, 278, 290, 306, 312, 314, 333, 335, 348, 355, 360, 360, 369, 380]}, "(0, ζ, 0)": {"ζ = 0": [0, 0, 0, 38, 73, 74, 82, 88, 88, 92, 92, 112, 131, 132, 141, 188, 196, 197, 222, 231, 232, 237, 238, 245, 253, 254, 259, 268, 272, 273, 273, 278, 285, 285, 329, 334, 342, 362, 363, 363, 384, 391], "ζ = 1/2": [37, 54, 57, 70, 73, 81, 84, 84, 101, 104, 118, 135, 146, 152, 154, 179, 182, 188, 203, 233, 233, 241, 245, 249, 253, 256, 260, 263, 265, 274, 289, 303, 305, 311, 338, 338, 346, 348, 358, 370, 377, 385], "ζ = 1": [38, 53, 62, 63, 76, 79, 82, 89, 104, 127, 139, 146, 151, 151, 152, 167, 176, 199, 218, 229, 235, 244, 245, 249, 251, 254, 258, 274, 278, 278, 290, 306, 312, 314, 333, 335, 348, 355, 360, 360, 369, 380]}, "(0, 0, ζ)": {"ζ = 0": [0, 0, 0, 38, 73, 74, 82, 88, 88, 92, 92, 112, 131, 132, 141, 188, 196, 197, 222, 231, 232, 237, 238, 245, 253, 254, 259, 268, 272, 273, 273, 278, 285, 285, 329, 334, 342, 362, 363, 363, 384, 391], "ζ = 1/2*": [38, 41, 55, 73, 75, 78, 80, 83, 92, 106, 112, 125, 140, 142, 156, 186, 191, 197, 227, 231, 232, 236, 239, 247, 254, 259, 261, 270, 272, 275, 280, 289, 291, 310, 329, 339, 342, 354, 362, 366, 381, 388], "ζ = 1": [38, 53, 62, 63, 76, 79, 82, 89, 104, 127, 139, 146, 151, 151, 152, 167, 176, 199, 218, 229, 235, 244, 245, 249, 251, 254, 258, 274, 278, 278, 290, 306, 312, 314, 333, 335, 348, 355, 360, 360, 369, 380]}}, "density_of_states": {"bin_width_cm-1": 20, "percent_of_modes": [0, 1, 4, 7, 7, 4, 5, 6, 5, 4, 2, 7, 12, 8, 5, 5, 4, 7, 5, 3]}, "mean_frequency_cm-1": 217, "mean_frequency_by_element_cm-1": {"Ag": 95, "Cr": 214, "Ti": 177, "S": 258}, "debye_temperature_of_the_mean_frequency_K": 416, "widest_gap_cm-1": 12, "branch_groups": [{"branches": 34, "range_cm-1": [0, 317], "kinetic_energy_percent": {"S": 51, "Ag": 17, "Cr": 16, "Ti": 15}}, {"branches": 8, "range_cm-1": [329, 394], "kinetic_energy_percent": {"S": 81}}], "zero_point_energy_meV_per_atom": 40.3, "vibrational_free_energy_meV_per_atom": {"50 K": 40, "100 K": 37, "200 K": 21, "298 K": -4, "600 K": -123, "1000 K": -339}, "vibrational_entropy_J_per_K_mol_atoms": {"50 K": 3.0, "100 K": 9.0, "200 K": 20.4, "298 K": 28.9, "600 K": 45.4, "1000 K": 57.9}, "isochoric_heat_capacity_J_per_K_mol_atoms": {"50 K": 5.4, "100 K": 12.5, "200 K": 20.0, "298 K": 22.4, "600 K": 24.3, "1000 K": 24.7}, "isochoric_specific_heat_at_298_K_J_per_g_K": 0.468, "mean_on_site_force_constant_N_per_m": {"Ag": 78, "Cr": 162, "Ti": 115, "S": 139}, "rms_displacement_along_one_axis_at_298_K_Å": null, "rms_displacement_along_one_axis_at_0_K_Å": null, "rms_displacement_by_axis_at_298_K_Å": null}, "ground_state": {"method": "r²SCAN", "program": "dft", "energy_above_hull_meV_per_atom": 4, "magnetic_order": "antiferromagnetic"}, "notes_on_the_results": {"notes": ["With so small a gap the electrons are smeared by 0.15 eV, as a metal's are, which can put some of them across it.", "The band gap in r²SCAN is too small for Born charges, so the LO–TO splitting is left out near Γ, and the top of each band of modes may be too low. So may the highest frequency, and any gap between the bands may be too wide or not be real.", "No mode is imaginary at the wavevectors that were calculated. Between them the interpolation dips to 17i cm⁻¹ in a few modes, which is probably its own error. Calculated directly at q = (0, 1/2, 0), where it gave 17i, the lowest mode is 37 cm⁻¹.", "The zone's boundary is listed only where a wave doubles the cell. The softest mode there has 60% of its kinetic energy on Ti, 26% on S and 11% on Ag, and moves the atoms mostly along a. Ti moves furthest.", "The displacements are unsettled and may be far off, and the sums at 50 to 200 K are less sure than the rest, since they rest on the longest waves, which the interpolation makes too soft.", "The forces are those of its calculated antiferromagnetic order at 0 K.", "The dispersion's lines are in the reciprocal axes of the conventional cell, and run from Γ up to the wave that doubles the primitive cell. A point with * is interpolated, which is least sure for the lowest branches, and can make a real mode imaginary. Here the interpolation may well make the lowest modes too soft. Without the LO–TO splitting, its longitudinal modes may be too low at ζ = 0, and any interpolated point is less sure.", "The remaining notes are on the crystal's structure and ground state.", "Calculated moments can open a gap as narrow as this crystal's in one that is really a metal, as r²SCAN's do in TaSe₂, though a real gap may also be wider."]}, "run_times": {"this_property": ["r²SCAN single point, 146 runs (spin-polarised): from 71 s (28 atoms, 108 k-points) to 14 min (56 atoms, 96 k-points) on 16 vCPUs, summing to 10 h.", "phonopy, phonon spectrum and thermal properties from given force constants (14 atoms): 2 s on 4 vCPUs (AMD EPYC).", "phonopy, phonon density of states from given force constants (14 atoms): 2 s on 4 vCPUs (AMD EPYC).", "phonopy, phonon dispersion from given force constants (14 atoms): 1 s on 4 vCPUs (AMD EPYC).", "Together these used 165 vCPU-hours."]}}